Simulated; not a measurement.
{"reaction": "InH3(NH2Me) → InH3 + MeNH2", "what": "Loss of NH2Me from trihydrido(methylamine)indium as a neutral molecule, in the gas", "ligands": {"NH2Me": "methylamine"}, "about": "Each species is calculated as one uncharged molecule in vacuum, in its lowest form found, whatever its form in a real solid, liquid or vapour. Molecules are chosen to fill series, and some have never been made.", "series": ["Loss of NH2Me from MH3(NH2Me) as a neutral molecule, in the gas", "Loss of L from InH3L as a neutral molecule, in the gas", "Loss of NH2Me from In(NH2Me)Z3 as a neutral molecule, in the gas"], "method": {"program": "The DFT code, in Gaussian basis sets, with all electrons and scalar relativity (X2C).", "structures": "Shapes, conformers and spins were searched with the learned potential OrbMol-v2. The lowest few of each spin were then relaxed in PBE0-D3(BJ), which also gave the harmonic vibrations. That used x2c-TZVPPall on C and H, and the energies' basis on other atoms.", "energies": "Single points on those structures, each with a search for lower electronic states, in x2c-TZVPPall (quadruple zeta from K on) with added diffuse functions, and with no counterpoise correction. Open shells are unrestricted, and so is a singlet where that lowers it. Each species has the spin that is lowest in ωB97M-V, which is the main method. ωB97M(2) is a double hybrid.", "CCSD(T)": "On restricted Hartree–Fock orbitals, in x2c-TZVPPall, plus MP2's change on going to x2c-QZVPPall with added diffuse functions. Hf to Hg instead have cc-pwCVTZ-PP and cc-pwCVQZ-PP, with core potentials. The valence is correlated, with any shells just under it, and the rest is frozen. It isn't extrapolated to a complete basis.", "thermal_terms": "An ideal gas at 1 bar, of rigid rotors with PBE0-D3(BJ)'s unscaled harmonic vibrations. The entropy of modes under about 100 cm⁻¹ is damped by Grimme's formula. Only one conformer counts, so entropies and free energies of floppy molecules are rough. All the methods share these terms, and the spin–orbit shift.", "charges_and_bond_orders": "Intrinsic charges and spin populations come from the DFT code's own form of intrinsic atomic orbitals, and bond orders are Wiberg–Mayer indices in similar orbitals.", "spin_orbit_coupling": "Its shift is that of self-consistent two-component PBE0, in a triple-zeta basis with spin–orbit core potentials on heavy atoms. A light degenerate radical has its first-order lowering instead, and a free F, Cl or Br atom has its hydride's shift plus that lowering (an atom's from the DFT code's built-in PBE atom)."}, "check_against_measurements": "On 25 measured binding enthalpies of neutral ligands (mostly CO on transition metals, and amines and ethers on group 13), ωB97M-V is off by a mean of 13 kJ/mol (12%), and misses the marks that were set beforehand. Its changes between like molecules are 52% off, and 23 of the 27 clear ones have the right sign. The other methods' mean errors are PBE0-D3(BJ) 14% (a miss), r²SCAN-D4 17% (a miss), ωB97M(2) 27% (a miss), CCSD(T) 9.9% on 18. CCSD(T)'s leaves out 2 cases with a free Cu atom or opposed spins, withheld by a rule made after this check showed that such values can be far off.", "check_of_the_search": "Of 139 random reactions that were searched again, with 2.5 times the effort and other random starts, 0 of 263 species and 2 of 32 saddles came out over 4 kJ/mol lower. The largest fall in a barrier was 41 kJ/mol (13%). The reaction enthalpies moved by a mean of 0.1 kJ/mol (0.04%). That leaves out 1 whose repeat hadn't ended.", "products_less_reactants": {"enthalpy_at_298_K_kJ_per_mol": {"ωB97M-V": 82.9, "PBE0-D3(BJ)": 82.8, "r²SCAN-D4": 87.0, "ωB97M(2)": 85.9, "CCSD(T)": 84.6}, "agreement": "The 5 values agree on its sign. They span 4 kJ/mol, or 5% of ωB97M-V's.", "its_parts_kJ_per_mol": {"ωB97M-V electronic energy": 91.6, "spin–orbit shift": -0.2, "PBE0-D3(BJ) zero-point energy": -10.7, "heating to 298 K": 2.2}, "PBE0-D3(BJ)_entropy_at_298_K_J_per_mol_K": 131, "ωB97M-V_Gibbs_energy_at_1_bar_kJ_per_mol": {"298 K": 44, "500 K": 17, "700 K": -10}, "D3(BJ)_dispersion's_part_of_PBE0's_value_kJ_per_mol": 7.7}, "the_broken_bond_in_PBE0-D3(BJ)": {"ligand": "NH2Me", "distances_Å": {"In–N": 2.373}, "bond_order": 0.37, "relaxed_force_constant_N_per_m": 71, "ligand's_intrinsic_charge_e": 0.22, "ligand's_Bader_charge_e": 0.11, "electronic_energy_to_part_the_unrelaxed_fragments_kJ_per_mol": 100, "their_relaxation_afterwards_kJ_per_mol": {"the rest": -8, "the ligand": -1}}, "ceilings_on_the_rate": {"method": "A rough ceiling, as no path was searched: the equilibrium constant, times the rate at which the two products would rejoin if every collision of hard spheres 5 Å across did so, and at most kT/h. A barrier to rejoining, a change of spin or the need to line up makes the real rate lower, perhaps by powers of ten. It's the forward rate alone, in the high-pressure limit, so a small molecule at a reactor's pressure can be far slower, and a surface far faster. The rates aren't checked against measurements, and an error of 10 kJ/mol changes one 8-fold at 300 °C. The methods share their entropies, whose error can be tenfold too, and isn't in the spread.", "200 °C": {"log10_of_the_rate_per_s": {"ωB97M-V": 7.6, "PBE0-D3(BJ)": 7.6, "r²SCAN-D4": 7.2, "ωB97M(2)": 7.3, "CCSD(T)": 7.5}, "spread_across_methods_in_powers_of_ten": 0.5, "in_ωB97M-V": {"set_by": "the products' parting", "ΔH_kJ_per_mol": 81, "log10_of_the_prefactor_of_exp(−ΔH/RT)_per_s": 16.6}}, "300 °C": {"log10_of_the_rate_per_s": {"ωB97M-V": 9.2, "PBE0-D3(BJ)": 9.2, "r²SCAN-D4": 8.8, "ωB97M(2)": 8.9, "CCSD(T)": 9.0}, "spread_across_methods_in_powers_of_ten": 0.4, "in_ωB97M-V": {"set_by": "the products' parting", "ΔH_kJ_per_mol": 80, "log10_of_the_prefactor_of_exp(−ΔH/RT)_per_s": 16.5}}, "400 °C": {"log10_of_the_rate_per_s": {"ωB97M-V": 10.3, "PBE0-D3(BJ)": 10.3, "r²SCAN-D4": 10.0, "ωB97M(2)": 10.0, "CCSD(T)": 10.1}, "spread_across_methods_in_powers_of_ten": 0.3, "in_ωB97M-V": {"set_by": "the products' parting", "ΔH_kJ_per_mol": 78, "log10_of_the_prefactor_of_exp(−ΔH/RT)_per_s": 16.4}}}, "species": [{"species": "InH3(NH2Me)", "name": "trihydrido(methylamine)indium", "formula": "CH8InN", "spin": "singlet", "starts_relaxed": {"by the learned potential": 32, "by DFT, until clearly higher": 2}, "in_PBE0-D3(BJ)": {"bonds_to_the_centre": [{"ligand": "H", "count": 3, "distances_Å": {"In–H": 1.739}, "bond_order": 0.93, "relaxed_force_constant_N_per_m": 176, "ligand's_intrinsic_charge_e": -0.21}, {"ligand": "NH2Me", "count": 1, "distances_Å": {"In–N": 2.373}, "bond_order": 0.37, "relaxed_force_constant_N_per_m": 71, "ligand's_intrinsic_charge_e": 0.22}], "angles_degrees": {"H–In–H": [118, 119], "H–In–N": [96, 97]}, "centre's_charge_e": {"intrinsic": 0.4, "Bader": 1.12}, "dipole_moment_D": 4.71, "highest_filled_level_eV": -7.28, "orbital_gap_eV": 6.54, "zero_point_energy_kJ_per_mol": 222.9, "entropy_at_298_K_J_per_mol_K": 339, "strongest_harmonic_infrared_bands_[cm⁻¹,km/mol]": [[605, 340], [626, 298], [989, 110], [1754, 735], [3050, 41]], "atoms_Å": "In 0.000 0.000 0.000; H 0.161 -1.731 -0.066; H 1.256 0.917 0.779; H -1.576 0.712 -0.166; C 2.111 -0.076 -2.456; N 0.747 0.402 -2.216; H 2.785 0.419 -1.759; H 2.150 -1.146 -2.256; H 2.454 0.109 -3.477; H 0.680 1.397 -2.390; H 0.094 -0.047 -2.847"}}, {"species": "InH3", "name": "indium trihydride", "formula": "H3In", "spin": "singlet", "starts_relaxed": {"by the learned potential": 16, "by DFT, until clearly higher": 3}, "in_PBE0-D3(BJ)": {"bonds_to_the_centre": [{"ligand": "H", "count": 3, "distances_Å": {"In–H": 1.725}, "bond_order": 0.94, "relaxed_force_constant_N_per_m": 189, "ligand's_intrinsic_charge_e": -0.18}], "angles_degrees": {"H–In–H": [120]}, "centre's_charge_e": {"intrinsic": 0.55, "Bader": 1.1}, "dipole_moment_D": 0.0, "highest_filled_level_eV": -8.17, "orbital_gap_eV": 6.27, "zero_point_energy_kJ_per_mol": 43.5, "entropy_at_298_K_J_per_mol_K": 229, "strongest_harmonic_infrared_bands_[cm⁻¹,km/mol]": [[603, 333], [622, 185], [1812, 604]], "atoms_Å": "In 0.000 0.000 0.000; H -1.164 -0.651 -1.095; H 1.631 -0.562 -0.040; H -0.467 1.212 1.135"}}, {"species": "MeNH2", "name": "methylamine", "formula": "CH5N", "smiles": "CN", "spin": "singlet"}], "run_times": ["search over shapes, conformers and spins, with the learned potential OrbMol-v2, 3 runs (4 to 11 atoms): 12 to 51 s each on 4 vCPUs (AMD EPYC, Intel Xeon).", "PBE0-D3(BJ) relaxations and vibrations, in the DFT code, 3 runs (4 to 11 atoms): 18 to 179 s each on 4 vCPUs (AMD EPYC).", "single points in four functionals, with PBE0's charges and bond orders, in the DFT code, 3 runs (4 to 11 atoms): 11 to 101 s each on 4 vCPUs (AMD EPYC).", "PBE0 single points without and with spin–orbit coupling, in the DFT code, 3 runs (4 to 11 atoms): 3 to 9 s each on 4 vCPUs (AMD EPYC).", "CCSD(T) in a triple-zeta basis, and MP2 in a quadruple-zeta one, in the DFT code (11 atoms): 37 s on 8 vCPUs (AMD EPYC).", "CCSD(T) in a triple-zeta basis, and MP2 in a quadruple-zeta one, in the DFT code, 2 runs (4 to 7 atoms): 5 to 9 s each on 4 vCPUs (AMD EPYC).", "PBE0-D3(BJ) single points of the two unrelaxed fragments, in the DFT code (4 atoms): 7 s on 4 vCPUs (AMD EPYC)."]}